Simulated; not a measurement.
{"formula": "Pt2RhSi", "space_group": "Fmmm", "property": "optical response and colour of a metal", "method": {"name": "r²SCAN", "program": "dft", "known_error": "In our tests on 21 metals, its reflectance near 633 nm missed the measured one by 4 percentage points in the median, but by 19 to 28 in copper, TiN and AuAl₂, and in an earlier test by 38 in VN."}, "notes": ["The spectrum is that of independent particles, without local fields or spin–orbit coupling. The free electrons' damping isn't calculated, but taken as 0.1 eV. The transitions between bands are smeared by 0.1 eV, and their lifetimes, which would smooth peaks and dips, are left out.", "A reflectance is a flat surface's at normal incidence, and the colour is that of its mirror reflection in daylight. They and ε are means over polarisations. The film is free-standing and has that mean ε, and the sunlight is AM1.5G. The sphere is far smaller than the wavelength, and a value for a range is a mean over photon energy.", "The lowest plasmon is taken as the first energy at which ε₁ rises through zero with an ε₂ under 2, or under 5 if that zero is sharp. The strongest peak of energy loss can lie far higher. Over 8 eV ε₁ often grazes zero, so the plasmon can be many eV wide, and another zero could have counted. Its energy hasn't been tested against measurement."], "values": {"unscreened_plasma_energy_of_free_electrons_eV": 3.4, "least_unscreened_plasma_energy_over_polarisations_eV": 3.04, "polarisation_of_plasmon_and_onset": "along a", "lowest_plasmon_eV": 18.46, "interband_onset_eV": null, "reflectance_percent": {"450 nm": 57, "550 nm": 57, "633 nm": 58, "650 nm": 58}, "permittivity_at_633_nm": {"ε1": 2.4, "ε2": 29}, "interband_ε2": {"0.5 eV": 31, "0.75 eV": 40, "1 eV": 46, "1.25 eV": 42, "1.5 eV": 38, "2 eV": 28, "3 eV": 17, "5 eV": 8.3}, "colour_CIELAB": {"L*": 80, "a*": 0, "b*": 0, "C*": 1}, "sunlight_absorbed_by_an_opaque_piece_percent": 40, "daylight_through_a_10_nm_film_percent": 16, "width_of_hyperbolic_range_eV": 0.0, "absorption_of_a_small_sphere_in_water_um2_per_um3": {"400 to 700 nm": 12, "700 to 1350 nm": 3.4}, "mean_interband_ε2_from_800_to_2500_nm": 40}, "structure": {"cell": {"a": 7.578, "b": 7.693, "c": 7.791}, "sites": [["Pt", "8f", 0.25, 0.25, 0.25], ["Pt", "8h", 0, 0.1841, 0], ["Rh", "8g", 0.3188, 0, 0], ["Si", "8i", 0, 0, 0.2523]], "relaxed_in": "r²SCAN", "starting_structure": "a calculated one from the Open Quantum Materials Database"}, "ground_state": {"method": "r²SCAN", "program": "dft", "energy_above_hull_meV_per_atom": 101, "magnetic_order": "none"}, "notes_on_the_results": {"notes": ["The free electrons' plasma energy is 3.40 eV (3.6 along a, 3.5 along b and 3.0 along c). The plasmon is given for light polarised along a, where the crystal conducts best. That polarisation's ε₁ first rises through zero at 0.50 eV, but with an ε₂ of 44 that is too damped to count as a plasmon. The lowest zero that is sharp, or has little loss, is the plasmon at 18.46 eV.", "Up to 8 eV, the mean ε₂ of the transitions between bands has a local peak of 46 at 1.0 eV. For light polarised along a, the ε₂ of the transitions between bands is already over 1 at 0.3 eV, the lowest energy that is looked at, so no onset is given. A clear window, in which it stays under 1 just above the plasmon, is looked for only where the plasmon lies under 5 eV.", "At 633 nm, depending on the polarisation, it reflects 56% along a, 57% along b and 61% along c, a contrast of 5 points.", "The absorption of a small sphere of it in water has no strong, clear peak between 0.5 and 5 eV, but rises to 59 μm² per μm³ by 5 eV. The sphere's plasmon needs ε₁ near −3.5 and a small ε₂.", "From 6.25 eV to 6.84 eV, ε₁ is negative for one polarisation and positive for another, and that is the widest of several such stretches. But to count as hyperbolic it has to be larger in size than ε₂ in both, and no such range is 0.05 eV wide. Within that stretch it comes nearest at 6.64 eV, where ε is 0.27 + 6.6i along a, 0.10 + 7.0i along b and −0.50 + 6.6i along c."]}, "run_times": {"this_property": ["r²SCAN single point with independent-particle optics (8 atoms, 8×8×8 k-mesh, 124 bands, k·p interpolation between the k-points): 91 s on 4 vCPUs (Intel Xeon)."]}}